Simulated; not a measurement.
{"formula": "Y2PtSn", "space_group": "P2_1/m", "property": "surface energy and work function", "of": {"face": "(1 0 -1)", "termination": "Sn, with Y at 0.70 Å beneath it as cut"}, "method": {"name": "r²SCAN on a slab", "program": "dft", "known_error": "In our r²SCAN tests, work functions were 0.2 eV too low on average and up to 0.7 (37 faces of 16 crystals), and five elements' mean surface energies within 21% of measurement; compounds' are untested."}, "notes": ["The surface stress is rough: in our test on one face of a metal, it went from 0.8 to 1.9 N/m with the mesh and the thickness.", "The cut breaks 16.8 Y–Sn (3.15 to 3.18 Å) and 5.6 Y–Pt (3.45 Å) bonds per nm², for the two new faces together.", "The slab is bare and stoichiometric. A learned potential (PET-OMat) chose its cut and starting positions, from which r²SCAN relaxed it. A reconstruction may have been missed, and no other thickness was tried.", "The values leave out spin–orbit coupling."], "structure": {"cell": {"a": 6.067, "b": 4.352, "c": 8.157, "beta": 111.22}, "sites": [["Y", "2e", 0.205, 0.25, 0.4472], ["Y", "2e", 0.2287, 0.25, 0.9051], ["Pt", "2e", 0.6669, 0.25, 0.2945], ["Sn", "2e", 0.6751, 0.25, 0.7925]], "relaxed_in": "r²SCAN", "starting_structure": "a calculated one from the Alexandria database", "slab": {"atoms": 24, "thickness_A": 16.8, "surface_cell": {"a": 4.35, "b": 8.22, "gamma": 90.0}}}, "values": {"surface_energy_J_per_m2": 1.19, "work_function_eV": 3.96, "tensile_surface_stress_averaged_over_directions_N_per_m": 0.9, "outer_atoms_move_out_from_slab_middle_A": {"Sn": 0.01}}, "ground_state": {"method": "r²SCAN", "program": "dft", "energy_above_hull_meV_per_atom": 0, "magnetic_order": "none"}, "run_times": {"this_property": ["The learned potential PET-OMat, first guess at the structure, which DFT may not use (8 atoms): 7 s on 4 vCPUs (Intel Xeon).", "The learned potential PET-OMat, screening and relaxations of candidate slabs, 3 runs (at most 112 atoms): from 34 s (1 face) to 2.3 min (14 faces) on 16 vCPUs (AMD EPYC), summing to 3.5 min.", "r²SCAN relaxation in a fixed cell, 3 runs (cell with vacuum): from 14 s (16 atoms, 54 k-points, 4 steps) to 43 s (24 atoms, 45 k-points, 5 steps) on 16 vCPUs, summing to 90 s.", "r²SCAN single point, 5 runs: from 12 s (16 atoms, 117 k-points, cell with vacuum) to 46 s (24 atoms, 91 k-points, cell with vacuum) on 16 vCPUs, summing to 2.0 min.", "r²SCAN single point (8 atoms, 1,092 k-points): 2.0 min on 4 vCPUs (Intel Xeon Platinum 8488C).", "Together these used 2.0 vCPU-hours.", "These runs were for 3 cuts of its faces together."]}}